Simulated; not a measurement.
{"title": "Be dissolved in NbSi₂", "series": ["Be in silicides, between the sites", "Be in silicides, on a metal's site", "Be in silicides, on a non-metal's site", "Guests in NbSi₂, between the sites", "Guests in NbSi₂, on the Nb site", "Guests in NbSi₂, on the Si site"], "method": "Plane-wave PAW DFT in our DFT code, in a neutral periodic cell of the ideal crystal, of fixed size, at 0 K, with no zero-point energy or spin–orbit coupling. The learned potential PET-OMat-S 1.0 proposed starting structures, and gives none of the values. r²SCAN relaxed them with quicker settings: a 2×2×2 k-mesh, a smearing of 0.2 eV, coarser grids, larger cores for a host's late metals, and plane waves that fade out around 390 eV. r²SCAN's energies are single points at those structures, on a 5×5×5 mesh (interpolated from a coarser one) with that cutoff at 390 eV and a search for lower electronic and magnetic states, and are extrapolated from a smearing of 0.1 eV to none. PBEsol, RPBE and optB86b-vdW gave single points on the coarse mesh, with spin only where r²SCAN has moments and with those structures stretched to each one's own lattice, and take r²SCAN's correction for the mesh.", "definitions": "A solution energy is that of putting one guest atom in the crystal, and is positive where that costs energy. The guest comes from hexagonal close-packed Be. A removed host atom goes to a reservoir at either of two limits. Each is where the host meets that pure element (body-centred cubic Nb; diamond-cubic Si) or, if that comes first, where the other element's vacancies cost nothing. Each method has its own limits, which are named as in r²SCAN. These are outer bounds, which ignore antisites, the host's other compounds and any that the guest would form. A relaxation volume is by how much the defect would swell the crystal at a fixed shape (which the bulk modulus also assumes), from the cell's pressure. The strain energy is roughly what that swelling would take off the solution energy, and hasn't been taken off. A route's highest saddle includes the making of any vacancy, and so is its activation energy in equilibrium, along its easiest direction. Routes and sites that aren't listed aren't compared, and may be lower.", "known_errors": "These solution energies haven't been checked against measurements. Interstitials' barriers in compounds haven't been checked against measurements. In compounds, activation energies were on average 51% off the measured ones, and 9 of 10 were too high. That misses our mark for the values. In tests, a final mesh 1.6 times as dense moved 9 solution energies by 0.03 eV on average (0.9% of their size, and 0.06 eV at most). Cells of twice the size moved 15 solution energies by 0.05 eV on average (1.4% of their size, and 0.19 eV at most). VASP in our DFT code's place moved 9 solution energies by 0.01 eV on average (0.3% of their size, and 0.03 eV at most).", "host": {"name": "NbSi₂", "structure": "CrSi₂ type", "space_group": "P6_222 (180)", "r²SCAN lattice constants, Å": [4.795, 4.795, 6.582], "r²SCAN bulk modulus, GPa": 185, "supercell": "162 sites, at least 13.16 Å from their images", "formation energy, eV per atom": {"r²SCAN": -0.54, "PBEsol": -0.66, "RPBE": -0.53, "optB86b-vdW": -0.53}, "r²SCAN mean Bader charges, e": {"Nb": 0.9, "Si": -0.45}, "r²SCAN chemical potentials, in eV from the pure elements'": {"Nb-rich": {"Nb": 0.0, "Si": -0.8}, "Si-rich": {"Nb": -1.61, "Si": 0.0}}}, "sites": {"on the Nb site": {"solution energy, eV": {"against pure Nb": {"r²SCAN": 3.97, "PBEsol": 3.72, "RPBE": 3.59, "optB86b-vdW": 3.63}, "Nb-rich": {"r²SCAN": 3.97, "PBEsol": 3.72, "RPBE": 3.59, "optB86b-vdW": 3.63}, "Si-rich": {"r²SCAN": 2.37, "PBEsol": 1.74, "RPBE": 2.01, "optB86b-vdW": 2.03}}, "agreement": "r²SCAN, PBEsol, RPBE and optB86b-vdW put its value against pure Nb from 3.59 to 3.97 eV, a spread of 10% of r²SCAN's value.", "in r²SCAN": {"guest's nearest atoms' distances, Å": {"Si": [2.28, 2.44, 2.45, 2.45, 2.46, 2.8, 2.81], "Nb": [2.79, 2.8]}, "guest's Bader charge, e": 1.47, "guest's Bader volume, Å³": 3.1, "guest's moment, μB": 0.0, "relaxation volume, Å³": -2.7, "those distances in the perfect crystal, Å": {"Si": [2.61, 2.61, 2.61, 2.61, 2.74, 2.74, 2.74, 2.74, 2.84, 2.84], "Nb": [3.25, 3.25, 3.25, 3.25]}, "guest's distance from the site, Å": 0.75, "largest move of a host atom, Å": 0.2, "strain energy of the fixed cell, eV": 0.0, "atoms around the guest (x y z from it, Å)": "Si 0.00 2.28 0.00; Si -2.38 0.55 0.00; Si 2.38 0.56 0.00; Si 1.18 -0.13 2.15; Si -1.17 -0.13 -2.15; Nb -1.16 1.32 2.17; Nb 1.16 1.32 -2.17; Si -1.11 -1.43 2.14; Si 1.12 -1.43 -2.15; Si -2.34 -2.06 -0.03; Si 2.34 -2.06 0.02"}}, "on the Si site": {"solution energy, eV": {"against pure Si": {"r²SCAN": 0.77, "PBEsol": 0.97, "RPBE": 0.71, "optB86b-vdW": 0.77}, "Nb-rich": {"r²SCAN": -0.04, "PBEsol": -0.01, "RPBE": -0.08, "optB86b-vdW": -0.03}, "Si-rich": {"r²SCAN": 0.77, "PBEsol": 0.97, "RPBE": 0.71, "optB86b-vdW": 0.77}}, "agreement": "r²SCAN, PBEsol, RPBE and optB86b-vdW put its value against pure Si from 0.71 to 0.97 eV, a spread of 34% of r²SCAN's value.", "in r²SCAN": {"guest's nearest atoms' distances, Å": {"Si": [2.47, 2.47, 2.57, 2.72, 2.72, 3.16, 3.16], "Nb": [2.63, 2.63, 2.77, 2.77, 2.83]}, "guest's Bader charge, e": 0.99, "guest's Bader volume, Å³": 5.1, "guest's moment, μB": 0.0, "relaxation volume, Å³": -1.7, "those distances in the perfect crystal, Å": {"Si": [2.56, 2.56, 2.63, 2.84, 2.84, 3.16, 3.16], "Nb": [2.61, 2.61, 2.74, 2.74, 2.84]}, "guest's distance from the site, Å": 0.03, "largest move of a host atom, Å": 0.1, "strain energy of the fixed cell, eV": 0.0, "atoms around the guest (x y z from it, Å)": "Si -0.03 -1.28 -2.11; Si -1.12 0.61 2.11; Si -2.23 -1.29 0.00; Nb 0.02 1.41 -2.22; Nb 1.23 -0.68 2.22; Si 0.08 2.72 0.01; Si 2.39 -1.29 -0.01; Nb -2.38 1.41 0.00; Nb 0.03 -2.77 0.00; Nb 2.45 1.41 0.00; Si -2.29 -0.02 -2.18; Si -1.16 -1.97 2.18; Si 2.45 -0.01 -2.18; Si 1.22 2.13 2.19"}}, "added, as an interstitial": {"solution energy, eV": {"r²SCAN": 1.28, "PBEsol": 1.35, "RPBE": 1.29, "optB86b-vdW": 1.26}, "agreement": "r²SCAN, PBEsol, RPBE and optB86b-vdW put it from 1.26 to 1.35 eV, a spread of 7% of r²SCAN's value.", "in r²SCAN": {"form": "The guest lies off the sites, 1.71 Å from the nearest.", "guest's nearest atoms' distances, Å": {"Si": [2.05, 2.05, 2.05, 2.05], "Nb": [2.62, 2.62, 2.62, 2.62]}, "guest's Bader charge, e": 1.31, "guest's Bader volume, Å³": 2.4, "guest's moment, μB": 0.0, "relaxation volume, Å³": 9.1, "atoms around the guest (x y z from it, Å)": "Si -1.31 0.90 -1.29; Si 1.31 0.90 1.30; Si 1.31 -0.90 -1.29; Si -1.31 -0.90 1.30; Nb -1.18 -2.06 -1.10; Nb 1.18 2.06 -1.10; Nb 1.18 -2.06 1.10; Nb -1.18 2.06 1.10", "strain energy of the fixed cell, eV": 0.02}}}, "compared": {"Nb-rich": {"lowest of these sites": {"r²SCAN": "Si site", "PBEsol": "Si site", "RPBE": "Si site", "optB86b-vdW": "Si site"}, "each route's highest saddle over the guest on its lowest site, eV": {"as an interstitial": {"r²SCAN": 3.02, "PBEsol": 3.07, "RPBE": 2.97, "optB86b-vdW": 2.95}, "by Si vacancies": {"r²SCAN": 2.58, "PBEsol": 2.74, "RPBE": 2.41, "optB86b-vdW": 2.52}}, "lowest of these routes": {"r²SCAN": "by Si vacancies", "PBEsol": "by Si vacancies", "RPBE": "by Si vacancies", "optB86b-vdW": "by Si vacancies"}}, "Si-rich": {"lowest of these sites": {"r²SCAN": "Si site", "PBEsol": "Si site", "RPBE": "Si site", "optB86b-vdW": "Si site"}, "each route's highest saddle over the guest on its lowest site, eV": {"as an interstitial": {"r²SCAN": 2.22, "PBEsol": 2.08, "RPBE": 2.18, "optB86b-vdW": 2.15}, "by Si vacancies": {"r²SCAN": 3.38, "PBEsol": 3.73, "RPBE": 3.2, "optB86b-vdW": 3.32}}, "lowest of these routes": {"r²SCAN": "as an interstitial", "PBEsol": "as an interstitial", "RPBE": "as an interstitial", "optB86b-vdW": "as an interstitial"}}}, "run_times": ["r²SCAN relaxation of the perfect supercell, in our DFT code (162 atoms): 75 s on 16 vCPUs (AMD EPYC).", "r²SCAN single points at the full cutoff, on the fine mesh with a search for lower electronic states, and on the coarse mesh, in our DFT code, 6 runs (162 to 163 atoms): 31 to 38 s each on one H100.", "single points in PBEsol, RPBE, optB86b-vdW, in our DFT code, 4 runs (162 to 163 atoms): 11 to 20 s each on one H100.", "relaxations of a reference crystal or molecule in each functional, in our DFT code, 8 runs (1 to 9 atoms): 5 to 38 s each on 8 vCPUs (AMD EPYC).", "a search for single sites' forms with the learned potential PET-OMat-S 1.0, which only proposes structures, 2 runs (162 atoms): 60 to 84 s each on 4 vCPUs (AMD EPYC, Intel Xeon).", "r²SCAN relaxations of one site, in our DFT code, 2 runs (162 atoms): 141 to 144 s each on 8 vCPUs (AMD EPYC 9755).", "a search for forms and paths with the learned potential PET-OMat-S 1.0, which only proposes structures (163 atoms): 484 s on 8 vCPUs (Intel Xeon).", "a stretch of the search for the lowest path, which is many r²SCAN relaxations and elastic bands, in our DFT code (163 atoms): 119 s on one H100."]}